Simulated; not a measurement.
{"formula": "SrCa2Ga2Al2", "space_group": "R-3m", "property": "orbital make-up of the electronic states", "method": {"name": "r²SCAN, with Löwdin's projections of the states", "program": "our DFT code", "known_error": "In our tests on 61 crystals, our DFT code and VASP agreed within 0.05 eV on a centre and 1 point on a share nine times in ten, but another choice of orbitals often changes a share by 10 to 60% of itself, and typically moves a centre by 0.1 eV, or by 0.3 for an early metal's d and 0.7 for a metal's p."}, "notes": ["Our DFT code projects the states on free atoms' orbitals, made orthogonal by Löwdin's method, and our own script averages over energy, so counts and shares are approximate.", "A shell's centre is the mean energy of the middle 80% of its filled states, over all its element's atoms, and its marks are the means around their 10% and 90% points. Its count includes its share of the bonds, so a formally empty shell has one too.", "Energies are from the Fermi level, and states are counted down to −17 eV. A shell may have gaps between its marks, so its centre is a mean and needn't be a level. Weight in a distant band can pull a mark far out, and the centre too.", "Densities of states are of both spins, and are converged to about 5%, except beside narrow peaks and in dips. Those at the Fermi level are averaged over about 0.1 eV, so beside a steep edge they take in its tail.", "The rest of the states lies in shells that aren't named, such as most elements' outer s, or in no orbital, as between the atoms. Most metals' empty p shells aren't projected on, so their neighbours' counts and shares take in part of that weight.", "The empty d shells of Sr and Ca are projected on for the shares, and not for the counts.", "The d shells of Sr and Ca are wide enough to take in part of the neighbours' states, so their weight at the Fermi level can be too high."], "caution": "The crystal's structure or ground state is in some doubt; see the notes after the results.", "structure": {"cell": {"a": 4.511, "c": 30.971}, "sites": [["Sr", "3a", 0, 0, 0], ["Ca", "6c", 0, 0, 0.131], ["Ga", "6c", 0, 0, 0.2524], ["Al", "6c", 0, 0, 0.408]], "relaxed_in": "r²SCAN", "starting_structure": "a calculated one from the Alexandria database"}, "values": {"filled_shells": {"Ga 4s": {"electrons_per_atom": 1.2, "centre_eV": -6.94, "lower_mark_eV": -8.4, "upper_mark_eV": -3.4}, "Ga 4p": {"electrons_per_atom": 3.0, "centre_eV": -2.43, "lower_mark_eV": -5.4, "upper_mark_eV": -0.9}, "Al 3p": {"electrons_per_atom": 2.7, "centre_eV": -2.45, "lower_mark_eV": -6.8, "upper_mark_eV": -0.4}}, "states_at_the_fermi_level_per_eV_per_atom": 0.48, "mean_states_per_eV_per_atom_in_ranges_from_the_fermi_level": {"−1.5 to 0 eV": 0.42, "−0.3 to 0 eV": 0.45, "0 to 0.3 eV": 0.5, "0 to 1.5 eV": 0.59}, "shares_at_the_fermi_level_percent": {"Ca 3d": 30, "Al 3p": 28, "Sr 4d": 18, "Ga 4p": 10, "Ga 4s": 2, "the rest": 12}, "states_at_the_fermi_level_per_eV_per_atom_of_its_element": {"Sr 4d": 0.61, "Ca 3d": 0.5, "Ga 4s": 0.028, "Ga 4p": 0.17, "Al 3p": 0.46}}, "ground_state": {"method": "r²SCAN", "program": "our DFT code", "energy_above_hull_meV_per_atom": 82, "magnetic_order": "none"}, "notes_on_the_results": {"notes": ["Within 1.5 eV of the Fermi level the density of states, per eV and atom and averaged over about 0.1 eV, is highest (0.82) at +0.95 eV. Within 1.5 eV of the Fermi level it is lowest (0.23) at −0.50 eV.", "The remaining notes are on the crystal's structure and ground state.", "Started from a learned potential's guess instead, DFT relaxes the crystal into another form, with space group R-3m and 29.12 Å³ per atom, which is 21 meV per atom lower, and which the energy above the hull doesn't count."]}, "run_times": {"this_property": ["Our DFT code, r²SCAN single point with density of states, 2 runs (7 atoms, 9×9×9 k-mesh, 17×17×17 k-mesh for the density of states): 18 to 52 s each on 16 vCPUs.", "Of these, the runs added for the analysis of the shells (methods run: r²SCAN) used 14 vCPU-minutes.", "Of these, the runs added for the analysis of the Fermi level (methods run: r²SCAN) used 4.8 vCPU-minutes.", "A calculation may also rest on runs that weren't added for it."]}}